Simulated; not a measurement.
{"formula": "Sc2ZrF11", "space_group": "Ibam", "property": "effective masses", "method": {"name": "r²SCAN without spin–orbit coupling or phonons, as the bare bands' conductivity masses, averaged over each edge's carriers at 300 K", "program": "The DFT code and BoltzTraP2 26.3.1"}, "notes": ["A carrier's mass is the harmonic mean over directions.", "The distance to the next band is the least at one k-point, among the states within 0.1 eV of the edge.", "A density-of-states mass is that of one band with both spins which would hold as many carriers.", "The moments are held in their order, which a real crystal may have lost at 300 K. Another order, even of nearly the same energy, can halve or double a heavy mass.", "Values are capped at 50 mₑ. A heavier mass is only rough, and the interpolation's noise can make it far too light.", "Coordinates of k are in the reciprocal axes of the conventional cell.", "The remaining notes are on the crystal's structure and ground state.", "Where the moments lie on non-metals, the gap in r²SCAN can be far narrower than a hybrid functional's.", "r²SCAN can choose the wrong magnetic order, or give one to a crystal that really has none."], "caution": "Some of these results are doubtful; see the notes after them.", "structure": {"cell": {"a": 7.663, "b": 9.614, "c": 10.229}, "sites": [["Sc", "8j", 0.1611, 0.3062, 0], ["Zr", "4a", 0, 0, 0.25], ["F", "4d", 0.5, 0, 0], ["F", "8j", 0.1096, 0.6938, 0], ["F", "16k", 0.101, 0.1694, 0.1437], ["F", "16k", 0.2098, 0.0763, 0.3657]], "relaxed_in": "r²SCAN", "starting_structure": "a calculated one from the Alexandria database"}, "values": {"electron_mass_mₑ": "over 50", "electron_masses_by_direction_mₑ": {"along b": 48, "along a": "over 50", "along c": "over 50"}, "electron_density_of_states_mass_mₑ": 19, "effective_density_of_conduction_states_at_300_K_per_cm3": 2.1e+21, "conduction_bottom_at": "Γ", "distance_to_the_next_conduction_band_of_its_spin_eV": 0.0, "distance_to_the_conduction_bottom_of_the_other_spin_eV": 4.75, "hole_mass_mₑ": 4.3, "hole_masses_by_direction_mₑ": {"along a": 3.8, "along c": 4.3, "along b": 5.1}, "hole_density_of_states_mass_mₑ": 2.7, "effective_density_of_valence_states_at_300_K_per_cm3": 1.1e+20, "valence_top_at": "zone-boundary point k = (0, 0, 1)", "distance_to_the_next_valence_band_of_its_spin_eV": 0.06, "distance_to_the_valence_top_of_the_other_spin_eV": 0.04}, "ground_state": {"method": "r²SCAN", "program": "dft", "energy_above_hull_meV_per_atom": 70, "magnetic_order": "ferromagnetic", "kind_of_order_is_decided_in_this_method": false}, "notes_on_the_results": {"notes": ["Electrons, whose edge lies at Γ: 48.0 mₑ along b, 72 along a and 390 along c, with a harmonic mean of 80. Their density-of-states mass, that of one band with both spins which would hold as many carriers as all their valleys do, is 18.8 mₑ. At the edge's own wavevector, the next band of its spin lies 0.06 eV higher. Among the states within 0.1 eV of the edge, that vertical distance falls to zero. The other spin's edge lies about 4.75 eV higher.", "The gap of these bands, 1.18 eV, is well under HSE06's, 2.77, so their edges may be other states than the real ones, or have other shapes.", "The remaining notes are on the crystal's structure and ground state.", "The magnetic order is undecided, since the lowest states are too close to rank with confidence."], "on_the_method": {"known_error": "We have no test on magnets or on bands as narrow as its electrons' and holes', whose masses depend strongly on the functional, and whose real carriers often hop as small polarons."}}, "run_times": {"this_property": ["r²SCAN single point with band energies, 4 runs (28 atoms, 96 k-points, spin-polarised): from 20 s (bands at 33 k-points) to 88 s (bands at 320 k-points) on 16 vCPUs (AMD EPYC), summing to 4.2 min.", "BoltzTraP2, band interpolation and Boltzmann transport (28 atoms, 21 bands, 154 irreducible k-points): 6 s on 4 vCPUs (AMD EPYC).", "Together these used 68 vCPU-minutes."]}}